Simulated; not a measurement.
{"formula": "CaBr4", "space_group": "P-1", "property": "orbital make-up of the electronic states", "method": {"name": "r²SCAN+rVV10, with Löwdin's projections of the states", "program": "our DFT code", "known_error": "In our tests on 61 crystals, our DFT code and VASP agreed within 0.05 eV on a centre and 1 point on a share nine times in ten, but another choice of orbitals often changes a share by 10 to 60% of itself, and typically moves a centre by 0.1 eV, or by 0.3 for an early metal's d and 0.7 for a metal's p."}, "notes": ["Our DFT code projects the states on free atoms' orbitals, made orthogonal by Löwdin's method, and our own script averages over energy, so counts and shares are approximate.", "A shell's centre is the mean energy of the middle 80% of its filled states, over all its element's atoms, and its marks are the means around their 10% and 90% points. Its count includes its share of the bonds, so a formally empty shell has one too.", "Energies are from the valence-band top, and states are counted down to −17 eV. A shell may have gaps between its marks, so its centre is a mean and needn't be a level. Weight in a distant band can pull a mark far out, and the centre too.", "The shares of the highest filled and the lowest empty state are means over any states that are degenerate with them. Those within 0.3 eV can differ, since a flatter band nearby can outweigh that state.", "The rest of the states lies in shells that aren't named, such as most elements' outer s, or in no orbital, as between the atoms. Most metals' empty p shells aren't projected on, so their neighbours' counts and shares take in part of that weight.", "The empty d shell of Ca is projected on for the shares, and not for the counts.", "The d shell of Ca is wide enough to take in part of the neighbours' states, so its weight in the filled states can be too high.", "These states are calculated without spin–orbit coupling, which would split Br 4p.", "The remaining notes are on the crystal's structure and ground state.", "The gap of a halide in r²SCAN+rVV10 is typically 25 to 35% too narrow, by our tests."], "values": {"filled_shells": {"Br 4p": {"electrons_per_atom": 5.4, "centre_eV": -1.73, "lower_mark_eV": -4.0, "upper_mark_eV": -0.5}}, "shares_within_0.3_eV_of_the_valence_band_top_percent": {"Br 4p": 97, "Ca 3d": 2, "the rest": 1}, "shares_within_0.3_eV_of_the_conduction_band_bottom_percent": {"Br 4p": 92, "Ca 3d": 2, "the rest": 5}, "shares_of_the_highest_filled_state_percent": {"Br 4p": 99, "Ca 3d": 1}, "shares_of_the_lowest_empty_state_percent": {"Br 4p": 91, "Ca 3d": 2, "the rest": 7}}, "structure": {"cell": {"a": 5.564, "b": 7.809, "c": 7.986, "alpha": 69.92, "beta": 86.03, "gamma": 69.92}, "sites": [["Ca", "2i", 0.1508, 0.1742, 0.1101], ["Br", "2i", 0.0973, 0.658, 0.6086], ["Br", "2i", 0.2194, 0.5088, 0.1624], ["Br", "2i", 0.2805, 0.9713, 0.854], ["Br", "2i", 0.3837, 0.8122, 0.4222]], "relaxed_in": "r²SCAN+rVV10", "starting_structure": "a calculated one from the Alexandria database"}, "ground_state": {"method": "r²SCAN+rVV10", "program": "our DFT code", "energy_above_hull_meV_per_atom": 16, "magnetic_order": "none"}, "run_times": {"this_property": ["Our DFT code, r²SCAN+rVV10 single point with density of states, 2 runs (10 atoms, 80 k-points, 704-point k-mesh for the density of states): 52 to 61 s each on 16 vCPUs (Intel Xeon).", "Of these, the runs added for the analysis of the shells (methods run: r²SCAN+rVV10) used 16 vCPU-minutes.", "Of these, the runs added for the analysis of the band edges (methods run: r²SCAN+rVV10) used 14 vCPU-minutes.", "A calculation may also rest on runs that weren't added for it."]}}